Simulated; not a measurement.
{"material": "amorphous Si₇₅C₁₇O₈ at 2.451 g/cm³", "family": "covalent amorphous films", "design": {"base": "Si", "second": "C", "second_percent": 17, "third": "O", "third_percent": 8, "fourth": null, "fourth_percent": 0, "packing": 101}, "nominal_atomic_percent": {"C": 17.0, "O": 8.0, "Si": 75.0}, "method": "One cell of this glass, which learned potentials quenched from the melt and DFT then relaxed. One cell's values scatter about the glass's. Springs hindered gas molecules from forming while it was hot, and O from bonding to C or H. The density is an input. So fast a quench leaves far more dangling bonds than a real film has, and the composition may really crystallise or unmix. VASP then calculated the cells in r²SCAN+rVV10 at one k-point, without spin. A cell counts as relaxed if no force is over 0.15 eV/Å. A learned potential proposes how the ions follow a strain or a field, and directions in which it slides are pinned. That can leave one cell's modulus a fifth too high. The moduli are Voigt's averages, an upper bound. Neighbours are counted within 0.4 Å of the sum of their covalent radii but not across four-membered rings, and their means are over the atoms other than hydrogen. The mean bond length averages each kind of bond's median, and leaves out bonds to hydrogen. The formation energy is from the elements' crystals and molecules, whose runs had their own cutoff and k-meshes, with no correction. The electrons' responses are plain r²SCAN's. The spectrum is of independent electrons on a finer mesh, with the empty bands raised by HSE06's shift. The index is at 633 nm, from ε∞ in a finite field, with that spectrum's dispersion. A defect's absorption can pull a cell's index below √ε∞.", "check_against_measurements": {"summary": "Against measurements on deposited films, at their measured densities, this method's mean error, and its root-mean-square error in a change, were: Young's modulus 15% high and 31% (9 cases, and 4 with no value); index 31% high and 76% (10 cases, and 7 with no value); dielectric constant κ 4% low and 23% (13 cases, and 1 with no value). Over amorphous materials of all sorts, they were 1% high and 2% for 50 bond lengths, and 1% high and 13% for 53 coordination numbers. The index did no better than predicting no change. No formation energy or thermal conductivity was compared.", "properties": {"Young's modulus": {"bar": "missed, with an error in a change of 31%, against a bar of 22% and 143% for predicting no change", "least_change_taken_as_resolved": "37%"}, "dielectric constant κ": {"bar": "missed, with an error in a change of 23%, against a bar of 15% and 40% for predicting no change", "least_change_taken_as_resolved": "27%"}, "mean bond length": {"bar": "missed, with an error in a change of 2.7% among films, against a bar of 2% and 22% for predicting no change", "least_change_taken_as_resolved": "4%"}, "mean coordination number": {"bar": "missed, with an error in a change of 13% (15% among films), against a bar of 10% and 69% for predicting no change", "least_change_taken_as_resolved": "17%"}}, "failed": {"refractive index": "an error in a change of 76%, against a bar of 3.5% and 18% for predicting no change"}}, "atoms_in_the_cell": {"C": 17, "O": 8, "Si": 75}, "density_g_per_cm3": 2.451, "youngs_modulus_gpa": 136.682, "mean_coordination": 3.7, "mean_bond_length_angstrom": 2.147, "formation_energy_ev_per_atom": -0.065, "pressure_gpa": -3.144, "bulk_modulus_gpa": 78.932, "shear_modulus_gpa": 56.415, "failures": [], "structure_from_the_learned_potential": {"cubic_cell_side_angstrom": 11.822, "positions_angstrom": {"C": [[5.249, 9.358, 5.555], [5.217, 7.297, 7.868], [9.797, 6.104, 7.055], [7.276, 3.557, 5.002], [2.117, 8.606, 5.839], [4.574, 4.759, 5.863], [9.45, 4.711, 4.126], [8.649, 3.727, 0.399], [6.891, 5.889, 10.59], [9.48, 4.433, 9.595], [4.408, 4.807, 8.839], [7.848, 8.677, 7.638], [7.016, 4.742, 7.751], [7.24, 6.695, 5.334], [9.512, 7.54, 9.978], [6.534, 2.98, 10.163], [9.83, 3.147, 6.899]], "O": [[9.986, 7.465, 4.592], [3.296, 9.403, 3.402], [5.113, 2.403, 7.491], [10.57, 8.724, 7.556], [4.528, 5.016, 3.013], [4.064, 7.11, 4.445], [9.559, 1.81, 4.496], [2.158, 5.285, 4.365]], "Si": [[8.983, 4.596, 7.832], [4.688, 8.713, 9.11], [11.784, 3.324, 6.776], [3.409, 2.338, 11.293], [11.533, 0.057, 7.185], [6.922, 0.26, 6.241], [6.518, 9.343, 10.472], [11.372, 7.762, 3.702], [9.832, 10.485, 0.618], [6.016, 5.946, 8.917], [8.284, 0.494, 0.29], [6.426, 9.695, 4.08], [3.777, 5.517, 4.379], [6.502, 4.992, 5.941], [10.861, 4.458, 2.871], [5.733, 3.517, 8.531], [10.944, 0.07, 2.208], [1.031, 2.612, 8.937], [0.625, 11.261, 3.822], [7.248, 0.937, 2.529], [0.542, 9.892, 10.178], [11.548, 2.322, 1.79], [3.383, 5.951, 11.639], [3.457, 0.785, 2.8], [1.867, 7.244, 7.021], [4.776, 11.077, 6.352], [9.177, 0.409, 3.694], [7.689, 4.388, 3.38], [3.625, 8.641, 4.842], [7.909, 4.221, 10.582], [8.46, 7.155, 1.53], [10.591, 2.868, 9.8], [1.688, 5.257, 1.2], [6.349, 1.991, 4.742], [4.529, 0.315, 10.428], [0.85, 1.218, 5.481], [2.408, 10.492, 2.503], [5.491, 11.273, 2.378], [0.444, 7.316, 0.605], [6.44, 8.087, 6.622], [6.794, 1.114, 10.248], [10.028, 9.41, 10.25], [7.859, 7.451, 11.018], [5.525, 3.2, 11.802], [1.492, 7.895, 9.278], [7.889, 0.425, 8.323], [8.108, 10.02, 8.884], [5.625, 5.524, 0.137], [3.712, 10.903, 8.505], [9.703, 5.223, 0.918], [4.502, 2.797, 5.956], [0.943, 5.786, 3.316], [10.408, 8.377, 1.651], [9.883, 1.582, 7.974], [5.925, 5.735, 2.424], [9.105, 3.2, 5.208], [1.717, 9.331, 0.409], [0.679, 5.707, 9.483], [8.461, 10.567, 5.195], [9.342, 7.687, 8.016], [5.112, 10.462, 0.165], [3.208, 0.956, 5.228], [3.244, 8.128, 10.861], [7.334, 3.03, 1.526], [2.92, 4.32, 9.907], [0.621, 9.304, 5.069], [11.753, 5.724, 7.172], [1.372, 11.714, 8.831], [10.561, 9.881, 6.36], [2.092, 2.67, 1.42], [9.148, 6.263, 5.289], [6.946, 7.438, 3.523], [9.868, 2.298, 0.117], [10.384, 5.892, 10.493], [3.936, 5.885, 7.346]]}}, "structure_relaxed_by_dft": {"cubic_cell_side_angstrom": 11.822, "positions_angstrom": {"C": [[5.257, 9.336, 5.546], [5.224, 7.317, 7.87], [9.799, 6.093, 7.046], [7.299, 3.568, 5.02], [2.156, 8.623, 5.821], [4.554, 4.757, 5.851], [9.458, 4.698, 4.11], [8.615, 3.698, 0.426], [6.889, 5.898, 10.615], [9.455, 4.39, 9.599], [4.379, 4.85, 8.845], [7.885, 8.67, 7.606], [6.998, 4.746, 7.752], [7.238, 6.694, 5.34], [9.527, 7.527, 10.001], [6.494, 3.011, 10.165], [9.825, 3.142, 6.892]], "O": [[9.958, 7.46, 4.545], [3.348, 9.41, 3.356], [5.061, 2.424, 7.522], [10.614, 8.71, 7.609], [4.531, 4.979, 2.997], [4.077, 7.101, 4.394], [9.612, 1.806, 4.504], [2.148, 5.301, 4.309]], "Si": [[8.965, 4.588, 7.828], [4.691, 8.716, 9.127], [11.783, 3.3, 6.711], [3.357, 2.345, 11.291], [11.542, 0.044, 7.182], [6.902, 0.219, 6.267], [6.546, 9.34, 10.459], [11.355, 7.793, 3.706], [9.793, 10.509, 0.64], [6.016, 5.962, 8.925], [8.065, 0.454, 0.338], [6.477, 9.674, 4.107], [3.776, 5.511, 4.361], [6.489, 4.996, 5.944], [10.873, 4.452, 2.861], [5.699, 3.555, 8.534], [10.913, 0.078, 2.207], [0.953, 2.545, 8.93], [0.617, 11.203, 3.766], [7.168, 0.999, 2.784], [0.525, 9.891, 10.177], [11.529, 2.305, 1.78], [3.387, 5.983, 11.696], [3.49, 0.779, 2.751], [1.868, 7.274, 7.008], [4.76, 11.047, 6.347], [9.174, 0.398, 3.733], [7.693, 4.356, 3.372], [3.649, 8.636, 4.806], [7.884, 4.216, 10.595], [8.477, 7.127, 1.551], [10.531, 2.798, 9.818], [1.665, 5.249, 1.162], [6.363, 2.001, 4.843], [4.482, 0.359, 10.374], [0.834, 1.163, 5.447], [2.432, 10.5, 2.476], [5.532, 11.267, 2.467], [0.541, 7.4, 0.725], [6.454, 8.081, 6.621], [6.742, 1.171, 10.167], [10.016, 9.43, 10.247], [7.883, 7.443, 11.048], [5.478, 3.193, 11.814], [1.448, 7.885, 9.261], [7.907, 0.396, 8.318], [8.11, 10.003, 8.877], [5.618, 5.51, 0.143], [3.708, 10.876, 8.502], [9.699, 5.203, 0.923], [4.471, 2.798, 5.978], [0.935, 5.828, 3.285], [10.408, 8.393, 1.604], [9.877, 1.571, 7.952], [5.929, 5.705, 2.429], [9.121, 3.199, 5.2], [1.832, 9.38, 0.358], [0.661, 5.668, 9.439], [8.496, 10.544, 5.245], [9.358, 7.674, 8.016], [5.764, 10.967, 0.131], [3.209, 0.939, 5.216], [3.196, 8.065, 10.769], [7.281, 2.958, 1.512], [2.882, 4.386, 9.914], [0.624, 9.295, 5.101], [11.756, 5.697, 7.129], [1.367, 11.705, 8.835], [10.597, 9.848, 6.397], [2.068, 2.661, 1.448], [9.134, 6.261, 5.281], [6.933, 7.409, 3.52], [9.801, 2.233, 0.118], [10.371, 5.835, 10.492], [3.925, 5.906, 7.337]]}}, "run_times": ["melt and quenches on learned NEPs in LAMMPS, and an anneal on PET-MAD-S 1.6, 6 runs (100 atoms): 2,476 to 4,630 s each on 4 vCPUs (AMD EPYC, Intel Xeon).", "r²SCAN+rVV10 relaxation in VASP, 6 runs (100 atoms): 563 to 1,652 s each on 16 vCPUs (AMD EPYC, Intel Xeon).", "r²SCAN response to a field in VASP (100 atoms): 3,682 s on 16 vCPUs (AMD EPYC).", "r²SCAN+rVV10 force constants in VASP (100 atoms): 1,286 s on 16 vCPUs (AMD EPYC).", "r²SCAN+rVV10 elastic constants in VASP, 6 runs (100 atoms): 748 to 1,515 s each on 16 vCPUs (AMD EPYC, Intel Xeon).", "HSE06 levels in VASP, 4 runs (100 atoms): 92 to 133 s each on 16 vCPUs (AMD EPYC, Intel Xeon).", "r²SCAN optical spectrum in VASP, 4 runs (100 atoms): 432 to 714 s each on 16 vCPUs (AMD EPYC, Intel Xeon).", "r²SCAN response to a field in VASP, with no result, 3 runs: 78 to 145 s each on 16 vCPUs (AMD EPYC)."]}